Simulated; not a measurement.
{"formula": "Sc4Ga2O", "space_group": "I4/mmm", "property": "Bader charges", "method": {"name": "r²SCAN, with Bader's analysis of the density", "program": "our DFT code", "known_error": "In our tests on over 100 crystals, our DFT code's and VASP's mean charges of an element differed by 0.01 e in the median, and by about 0.3 e at most, in perchlorates, where our DFT code's match a calculation with all the electrons."}, "notes": ["Sites are numbered by element in the order of the structure's list, and are given only where an element's atoms differ by 0.05 e or more.", "A Bader charge is not an oxidation state: in a salt it's usually smaller, and in an alloy it also counts how the atoms share the space.", "Our own script averages the atoms' charges, and gives any maximum of the density on a bond between two like atoms of a non-metal or metalloid to those atoms.", "Electrons between the atoms, as in an electride, count as an atom's unless the density has a maximum there."], "values": {"mean_charges_e": {"Sc": 1.49, "Ga": -2.22, "O": -1.53}, "charges_of_unlike_sites_e": {"Sc1": 1.46, "Sc2": 1.52}, "mean_basin_volumes_Å3": {"Sc": 12.2, "Ga": 34.3, "O": 11.7}}, "structure": {"cell": {"a": 4.204, "c": 14.628}, "sites": [["Sc", "4c", 0, 0.5, 0], ["Sc", "4e", 0, 0, 0.1686], ["Ga", "4e", 0, 0, 0.3624], ["O", "2a", 0, 0, 0]], "relaxed_in": "r²SCAN", "starting_structure": "a calculated one from the Alexandria database"}, "ground_state": {"method": "r²SCAN", "program": "our DFT code", "energy_above_hull_meV_per_atom": 41, "magnetic_order": "none"}, "run_times": {"this_property": ["Our DFT code, r²SCAN single point with Bader charges (7 atoms, 800 k-points): 20 s on 4 vCPUs (AMD EPYC)."]}}